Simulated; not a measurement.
{"formula": "ZnMnSe2", "space_group": "P3m1", "property": "shifts of the vibrations at Γ with pressure", "method": {"name": "harmonic modes at Γ, from force constants by displacements in r²SCAN, in cells with 2% less and more volume, with the shape and atoms relaxed, in the same magnetic order", "program": "The DFT code, with our own scripts for the modes and their slopes", "known_error": "We haven't tested a magnet's slopes against measurement, but in 14 insulators without moments, half of 62 measured slopes, all under 10 cm⁻¹ per GPa, were met within 0.4."}, "notes": ["A Grüneisen parameter is −d ln ν/d ln V, and a slope is that times the frequency over the bulk modulus, both at zero pressure and 0 K.", "In our tests, two codes' Grüneisen parameters differed by up to 0.15 for lines above 170 cm⁻¹, and mostly by up to 0.4 for those from 90 to 150, and none under 90 was compared. For a line near 90 cm⁻¹ that pressure softens fast, they were −5.9 and −4.4.", "Polar modes are taken at their transverse frequencies.", "The magnetic order lowers the symmetry, and so splits some lines. Their means are given.", "The remaining notes are on the crystal's structure and ground state.", "r²SCAN can choose the wrong magnetic order, or give one to a crystal that really has none."], "caution": "The crystal's structure or ground state is in some doubt; see the notes after the results.", "values": {"highest_mode_slope_cm-1_per_GPa": 5.7, "highest_mode_gruneisen_parameter": 1.47, "least_gruneisen_parameter_of_modes_from_50_cm-1": -1.9, "modes": [{"frequency_cm-1": 50, "symmetry": "E", "allowed_in": "Raman and infrared", "gruneisen_parameter": -1.9, "slope_cm-1_per_GPa": -1.7, "kinetic_energy_and_motion": "Se 53%, Zn 25%, Mn 22%"}, {"frequency_cm-1": 167, "symmetry": "A1", "allowed_in": "Raman and infrared", "gruneisen_parameter": 0.6, "slope_cm-1_per_GPa": 1.8, "kinetic_energy_and_motion": "Se 55%, Zn 32%"}, {"frequency_cm-1": 191, "symmetry": "E", "allowed_in": "Raman and infrared", "gruneisen_parameter": 2.06, "slope_cm-1_per_GPa": 6.8, "kinetic_energy_and_motion": "Zn 52%, Se 48%; stretches Zn–Se"}, {"frequency_cm-1": 201, "symmetry": "A1", "allowed_in": "Raman and infrared", "gruneisen_parameter": 1.67, "slope_cm-1_per_GPa": 5.8, "kinetic_energy_and_motion": "Se 55%, Zn 44%; stretches Zn–Se"}, {"frequency_cm-1": 218, "symmetry": "A1", "allowed_in": "Raman and infrared", "gruneisen_parameter": 1.81, "slope_cm-1_per_GPa": 6.9, "kinetic_energy_and_motion": "Mn 66%, Se 33%; stretches Mn–Se"}, {"frequency_cm-1": 223, "symmetry": "E", "allowed_in": "Raman and infrared", "gruneisen_parameter": 1.47, "slope_cm-1_per_GPa": 5.7, "kinetic_energy_and_motion": "Mn 58%, Se 42%; stretches Mn–Se"}], "bulk_modulus_GPa": 57, "percent_change_of_axes_for_1_percent_of_volume": {"a": 0.37, "c": 0.26}}, "measured": ["Measured on Zn0.5Mn0.5Se (alloy): bulk modulus 55 GPa (ultrasonic)."], "structure": {"cell": {"a": 4.05, "c": 6.728}, "sites": [["Zn", "1a", 0, 0, 0], ["Mn", "1b", "1/3", "2/3", 0.4983], ["Se", "1a", 0, 0, 0.6341], ["Se", "1b", "1/3", "2/3", 0.1205]], "relaxed_in": "r²SCAN", "starting_structure": "a calculated one from the Alexandria database"}, "ground_state": {"method": "r²SCAN", "program": "dft", "energy_above_hull_meV_per_atom": 15, "magnetic_order": "antiferromagnetic"}, "notes_on_the_results": {"notes": ["A separate calculation of its harmonic spectrum, by frozen waves, found no imaginary mode at its own wavevectors.", "The remaining notes are on the crystal's structure and ground state.", "A non-collinear magnetic order, of which none was calculated, is likely to be lower.", "In its magnetic order, a distortion shifts atoms by up to 0.02 Å, which is averaged out in the structure that is given.", "Without a U, the gap in r²SCAN of a compound with moments on an open d shell can be several times too narrow."]}, "run_times": {"this_property": ["r²SCAN relaxation in a fixed cell, 7 runs (16 atoms, 96 k-points, spin-polarised): from 38 s (2 steps) to 70 s (4 steps) on 16 vCPUs (AMD EPYC), summing to 6.4 min.", "r²SCAN finite-difference Γ-point phonons with their ground state, 3 runs (16 atoms, 48 k-points, spin-polarised): 14 to 22 min each on 16 vCPUs (Intel Xeon), summing to 56 min.", "Together these used 17 vCPU-hours."]}}